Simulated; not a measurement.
{"formula": "La2MgIn", "space_group": "P4/mmm", "property": "magnetic moments under pressure", "method": {"name": "r²SCAN, from cells of slightly less and more volume with the shape and atoms relaxed, at 0 K", "program": "dft", "known_error": "In our tests of r²SCAN on three strongly magnetic metals, the net moment's fall with pressure was within 12% of the measured one in two of them, but three times too small in YFe₂, and in 29 crystals whose d ln m/d ln V was 1 or more, another meta-GGA found no magnetic order in half, and typically differed by a factor of two in the rest."}, "caution": "The crystal's structure or ground state is in some doubt; see the notes after the results.", "structure": {"cell": {"a": 5.531, "c": 4.081}, "sites": [["La", "2e", 0, 0.5, 0.5], ["Mg", "1a", 0, 0, 0], ["In", "1c", 0.5, 0.5, 0]], "relaxed_in": "r²SCAN", "starting_structure": "a calculated one from the Open Quantum Materials Database"}, "values": {"log_moment_slope_with_log_volume": 1.57, "hydrostatic_bulk_modulus_GPa": 42.5}, "ground_state": {"method": "r²SCAN", "program": "dft", "energy_above_hull_meV_per_atom": 26, "magnetic_order": "antiferromagnetic", "kind_of_order_is_decided_in_this_method": false}, "notes_on_the_results": {"notes": ["With 2% less and more volume (steps of 0.02 in ln V), and the shape and atoms relaxed, in the same magnetic order, the pressure changes by +0.88 and −0.82 GPa, which is a bulk modulus of 42.5 GPa. Each 1% of volume changes a by 0.34% and c by 0.32%.", "The integral of the spin density's size, which is 0.12 μB per atom, changes by −3.31% when squeezed and by +2.96% when stretched, so d ln m/d ln V is 1.57.", "The remaining notes are on the crystal's structure and ground state.", "Another structure of this formula, one built by analogy with a form of Pr₂MgIn, in space group Fm-3m, lies 15 meV per atom below the crystal.", "DFT often gives a metal weak moments that the real one lacks, so this one's may not be real."]}, "run_times": {"this_property": ["r²SCAN relaxation in a fixed cell, 5 runs (8 atoms, 384 k-points, spin-polarised, 1 step): 15 to 22 s each on 16 vCPUs (Intel Xeon), summing to 97 s."]}}